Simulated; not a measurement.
{"material": "amorphous Er₀.₇Al₀.₃O₀.₉₁N₀.₃₉ on monolayer WSe₂", "family": "amorphous insulators on monolayer channels", "design": {"channel": "WSe2", "host": "Er", "guest": "Al", "share": 0.3, "nitrogen": 0.3}, "what": "one cell of amorphous Er₀.₇Al₀.₃O₀.₉₁N₀.₃₉", "formula": "Al14Er32N18O42", "method": "Quenched from the melt with the learned potential PET-MAD, which also gave the vibrations, and relaxed with its cell in r²SCAN (our DFT code). The gap with vibrations is from one snapshot, so its difference from the gap at rest is noisy. A gap is at Γ. It passes over one filled level for every 20 anions, and up to as many empty ones that are spread over fewer than ten atoms. The optical permittivity is from r²SCAN in VASP.", "check_against_measurements": {"summary": "This method failed its check, against 20 barriers for holes by photoemission on MoS₂ and WS₂ of one or more layers. A change of insulator was 1.31 eV off (root mean square), where 0.5 was allowed and predicting no change gives 1.28. The values were 1.0 eV off, and the worst, one each of TiO₂ and ZnO, 2.5 eV. Three changes of channel on silica were 0.95 eV off, against 0.57. Six conduction edges by internal photoemission were from 0.4 eV too low to 1.4 eV too high. These figures are from before hydrogen was tethered to the anions in the melt. The channel's gap, which the barrier for electrons subtracts, is unchecked, as are the density, the permittivity and the bonds.", "properties": {}}, "known_limit": "Where our DFT code holds a lanthanide's 4f shell in the core, it uses pslibrary's PAW files with an added f projector. That projector was set by agreement with VASP, so a repeat in VASP isn't wholly independent.", "caveats": ["The learned potential treated Er as Y. DFT has Er with its 4f shell in the core, so the edges leave out any 4f levels.", "By our own rule, a cell is partly crystallised if its cations' strongest Bragg peak is over half a perfect crystal's. Glassy ones have 0.15 to 0.4 of it, and some lie between.", "The hybrid's gaps of these glasses can miss those of real films by about 2 eV either way. Silica's is 9.9 eV against a measured 8.9 (Afanas'ev and Stesmans, 2000)."], "quench_ps": 13.8, "partly_crystallised": false, "density_g_cm3": 7.566, "optical_permittivity_zz": 4.203, "gap_ev": {"r2scan": 2.814, "hse06": 3.564, "dielectric_dependent_pbe0": 4.192, "dielectric_dependent_pbe0_with_vibrations": 3.868}, "cations": {"Al": {"anions_around": 4.0, "median_bond_angstrom": 1.837}, "Er": {"anions_around": 6.094, "median_bond_angstrom": 2.295}}, "largest_force_left_ev_angstrom": 0.023, "structure_from_learned_potential": {"lattice_angstrom": [[11.496, 0.0, 0.0], [0.0, 11.496, 0.0], [0.0, 0.0, 11.496]], "sites_fractional": [["Er", 0.0151, 0.1777, 0.7234], ["Er", 0.421, 0.2751, 0.2317], ["Al", 0.5118, 0.7048, 0.0363], ["Er", 0.2535, 0.3997, 0.6321], ["N", 0.6786, 0.3802, 0.9258], ["Er", 0.7399, 0.0127, 0.8328], ["Er", 0.2968, 0.2294, 0.905], ["Er", 0.4688, 0.8906, 0.8597], ["N", 0.1682, 0.7628, 0.6074], ["O", 0.2186, 0.892, 0.1285], ["O", 0.9139, 0.6608, 0.088], ["Er", 0.0798, 0.2711, 0.1124], ["N", 0.4852, 0.8453, 0.3892], ["Er", 0.5497, 0.1544, 0.6744], ["N", 0.697, 0.6246, 0.7487], ["O", 0.1074, 0.8111, 0.8775], ["O", 0.4127, 0.0336, 0.5981], ["O", 0.9398, 0.2258, 0.5527], ["O", 0.9478, 0.9136, 0.1419], ["Er", 0.7919, 0.2445, 0.0421], ["Er", 0.0931, 0.9089, 0.4913], ["Al", 0.2951, 0.1325, 0.6139], ["N", 0.3255, 0.4429, 0.2623], ["N", 0.1193, 0.5752, 0.2117], ["O", 0.6357, 0.0987, 0.49], ["Er", 0.961, 0.8108, 0.7393], ["Er", 0.9155, 0.4039, 0.4561], ["Er", 0.4748, 0.0312, 0.4161], ["O", 0.9276, 0.4208, 0.0912], ["Al", 0.1744, 0.4495, 0.3176], ["Al", 0.9245, 0.031, 0.244], ["N", 0.8951, 0.4773, 0.8108], ["N", 0.8674, 0.5529, 0.3209], ["N", 0.8385, 0.8348, 0.8977], ["N", 0.1359, 0.5227, 0.46], ["O", 0.2673, 0.98, 0.4174], ["Al", 0.5553, 0.356, 0.0243], ["O", 0.0485, 0.7688, 0.372], ["O", 0.3695, 0.5129, 0.7248], ["Er", 0.8044, 0.534, 0.9663], ["Al", 0.2361, 0.0363, 0.0749], ["O", 0.1405, 0.5403, 0.711], ["O", 0.4472, 0.2406, 0.0299], ["O", 0.581, 0.3478, 0.6856], ["Al", 0.5578, 0.7152, 0.4427], ["Al", 0.9601, 0.549, 0.1895], ["O", 0.1667, 0.0582, 0.6487], ["Er", 0.6009, 0.4088, 0.5068], ["O", 0.1488, 0.308, 0.766], ["N", 0.6644, 0.6792, 0.0042], ["Al", 0.6309, 0.7394, 0.6517], ["O", 0.5076, 0.2746, 0.4039], ["O", 0.4273, 0.6532, 0.1596], ["O", 0.0214, 0.0415, 0.3632], ["O", 0.5562, 0.0711, 0.8479], ["Er", 0.1884, 0.9675, 0.8196], ["Er", 0.5327, 0.51, 0.8153], ["O", 0.4555, 0.4677, 0.9884], ["Er", 0.7786, 0.8348, 0.0792], ["O", 0.5041, 0.0914, 0.2377], ["N", 0.1382, 0.1099, 0.9706], ["Er", 0.6685, 0.1908, 0.3123], ["Er", 0.1709, 0.1507, 0.3662], ["Er", 0.6936, 0.4901, 0.2583], ["O", 0.9129, 0.901, 0.561], ["Er", 0.8244, 0.0672, 0.5174], ["Al", 0.0929, 0.62, 0.5862], ["N", 0.935, 0.6456, 0.6051], ["Er", 0.3507, 0.8326, 0.5559], ["O", 0.743, 0.3503, 0.3842], ["O", 0.2585, 0.2384, 0.5089], ["O", 0.4298, 0.6952, 0.9045], ["Er", 0.7718, 0.3224, 0.7623], ["O", 0.503, 0.8613, 0.0694], ["Al", 0.8323, 0.5569, 0.6869], ["Al", 0.1483, 0.6559, 0.3527], ["O", 0.1712, 0.6073, 0.9543], ["Al", 0.4061, 0.5751, 0.3034], ["N", 0.8887, 0.2022, 0.8826], ["Er", 0.2902, 0.5204, 0.0742], ["O", 0.0896, 0.321, 0.3029], ["N", 0.6314, 0.8545, 0.7608], ["O", 0.9902, 0.9968, 0.7844], ["Er", 0.2624, 0.6748, 0.7913], ["O", 0.3291, 0.8572, 0.7501], ["O", 0.7839, 0.4425, 0.5917], ["Er", 0.8719, 0.7188, 0.4421], ["O", 0.3474, 0.0244, 0.9614], ["O", 0.7953, 0.046, 0.3225], ["O", 0.3015, 0.689, 0.3506], ["N", 0.5503, 0.5671, 0.3755], ["Er", 0.5394, 0.0641, 0.0509], ["O", 0.492, 0.7061, 0.5898], ["N", 0.623, 0.3236, 0.1668], ["Al", 0.707, 0.7469, 0.8569], ["O", 0.6953, 0.7439, 0.5091], ["O", 0.1995, 0.3666, 0.0023], ["Er", 0.0812, 0.7545, 0.0615], ["O", 0.3602, 0.2208, 0.7233], ["O", 0.2472, 0.1507, 0.1874], ["N", 0.7326, 0.0422, 0.0331], ["Er", 0.958, 0.0347, 0.9762], ["O", 0.938, 0.1521, 0.147], ["Er", 0.0751, 0.4549, 0.8665], ["Er", 0.3748, 0.8322, 0.2316], ["O", 0.746, 0.1362, 0.6881]]}, "structure_after_r2scan": {"lattice_angstrom": [[11.728, 0.213, 0.19], [0.213, 11.214, -0.264], [0.19, -0.264, 11.117]], "sites_fractional": [["Er", 0.0207, 0.1848, 0.7334], ["Er", 0.4378, 0.2885, 0.2581], ["Al", 0.5117, 0.7155, 0.04], ["Er", 0.2591, 0.401, 0.6279], ["N", 0.6816, 0.3833, 0.9347], ["Er", 0.7245, 0.0238, 0.8423], ["Er", 0.2966, 0.228, 0.9047], ["Er", 0.4641, 0.8951, 0.8531], ["N", 0.159, 0.7766, 0.6189], ["O", 0.2104, 0.8929, 0.1215], ["O", 0.9273, 0.6471, 0.0763], ["Er", 0.075, 0.2663, 0.1103], ["N", 0.4899, 0.8315, 0.3755], ["Er", 0.5458, 0.1595, 0.6695], ["N", 0.7009, 0.6227, 0.7553], ["O", 0.082, 0.8345, 0.8948], ["O", 0.4119, 0.0258, 0.5977], ["O", 0.9279, 0.2245, 0.573], ["O", 0.9469, 0.909, 0.1371], ["Er", 0.7897, 0.2423, 0.0462], ["Er", 0.086, 0.916, 0.4986], ["Al", 0.2996, 0.1356, 0.6064], ["N", 0.327, 0.4485, 0.2671], ["N", 0.1191, 0.5637, 0.2133], ["O", 0.6365, 0.0837, 0.4847], ["Er", 0.9549, 0.8138, 0.7413], ["Er", 0.9151, 0.3925, 0.449], ["Er", 0.4848, 0.0161, 0.4178], ["O", 0.9176, 0.4089, 0.096], ["Al", 0.1762, 0.4418, 0.3207], ["Al", 0.9342, 0.0322, 0.2445], ["N", 0.9027, 0.4685, 0.8123], ["N", 0.8691, 0.548, 0.3256], ["N", 0.8312, 0.8516, 0.9005], ["N", 0.1462, 0.5242, 0.4669], ["O", 0.2722, 0.9628, 0.4013], ["Al", 0.5509, 0.3547, 0.0268], ["O", 0.0496, 0.7705, 0.373], ["O", 0.3793, 0.5114, 0.715], ["Er", 0.8034, 0.5353, 0.969], ["Al", 0.2246, 0.0325, 0.0569], ["O", 0.1506, 0.549, 0.7186], ["O", 0.4368, 0.2479, 0.0402], ["O", 0.589, 0.3504, 0.6907], ["Al", 0.568, 0.7095, 0.4369], ["Al", 0.9628, 0.5432, 0.1891], ["O", 0.1714, 0.067, 0.635], ["Er", 0.613, 0.4178, 0.5131], ["O", 0.1506, 0.3169, 0.7634], ["N", 0.6675, 0.6966, 0.0187], ["Al", 0.6334, 0.7369, 0.6542], ["O", 0.5247, 0.2807, 0.4268], ["O", 0.4186, 0.6588, 0.1574], ["O", 0.0289, 0.046, 0.3631], ["O", 0.5445, 0.0824, 0.8495], ["Er", 0.1825, 0.9555, 0.7957], ["Er", 0.5373, 0.5125, 0.8166], ["O", 0.4522, 0.466, 0.9813], ["Er", 0.7714, 0.8592, 0.0899], ["O", 0.4942, 0.0967, 0.249], ["N", 0.1293, 0.1108, 0.9509], ["Er", 0.6692, 0.1767, 0.3099], ["Er", 0.1821, 0.1385, 0.3553], ["Er", 0.7036, 0.4788, 0.2555], ["O", 0.9066, 0.8968, 0.555], ["Er", 0.8212, 0.0668, 0.5244], ["Al", 0.0956, 0.6251, 0.5952], ["N", 0.9386, 0.6444, 0.6119], ["Er", 0.3466, 0.8204, 0.5435], ["O", 0.7519, 0.3376, 0.3778], ["O", 0.275, 0.2355, 0.4908], ["O", 0.4479, 0.6952, 0.8953], ["Er", 0.7733, 0.3154, 0.7579], ["O", 0.479, 0.8742, 0.068], ["Al", 0.8385, 0.553, 0.6913], ["Al", 0.1506, 0.6532, 0.3562], ["O", 0.1883, 0.6195, 0.9569], ["Al", 0.4096, 0.5821, 0.3026], ["N", 0.873, 0.1821, 0.8766], ["Er", 0.2889, 0.5151, 0.0789], ["O", 0.0894, 0.3145, 0.3089], ["N", 0.6321, 0.8605, 0.7644], ["O", 0.9995, 0.9957, 0.7563], ["Er", 0.2811, 0.667, 0.7925], ["O", 0.3331, 0.8462, 0.744], ["O", 0.7885, 0.4397, 0.59], ["Er", 0.8783, 0.7181, 0.4477], ["O", 0.3393, 0.0307, 0.9463], ["O", 0.8046, 0.041, 0.3244], ["O", 0.2976, 0.6966, 0.3619], ["N", 0.5551, 0.5581, 0.3658], ["Er", 0.521, 0.0701, 0.0558], ["O", 0.4986, 0.7057, 0.5884], ["N", 0.615, 0.3194, 0.1729], ["Al", 0.7068, 0.7562, 0.8643], ["O", 0.7001, 0.7348, 0.506], ["O", 0.191, 0.3694, 0.0031], ["Er", 0.0789, 0.758, 0.0688], ["O", 0.3597, 0.2321, 0.7162], ["O", 0.2327, 0.1485, 0.1718], ["N", 0.7111, 0.0504, 0.0522], ["Er", 0.9609, 0.0207, 0.9619], ["O", 0.9373, 0.1481, 0.1407], ["Er", 0.0796, 0.4689, 0.8714], ["Er", 0.3557, 0.8412, 0.2367], ["O", 0.7278, 0.1333, 0.6883]]}, "run_times": ["r²SCAN and HSE06 on the channel in our DFT code, 2 runs (3 to 12 atoms): 24 to 45 s each on 16 vCPUs (AMD EPYC, Intel Xeon).", "melt, quench and vibrations of the glass with PET-MAD, 6 runs (106 atoms): 1,478 to 2,058 s each on 4 vCPUs (AMD EPYC).", "r²SCAN relaxation of the glass in our DFT code, 6 runs (106 atoms): 102 to 420 s each on 16 vCPUs (AMD EPYC).", "levels of the glass in our DFT code, once with HSE06 and twice with dielectric-dependent PBE0, 6 runs (106 atoms): 199 to 638 s each on 16 vCPUs (AMD EPYC, Intel Xeon).", "melt and quench of the film with PET-MAD, 16 runs (143 atoms): 1,095 to 1,635 s each on 4 vCPUs (AMD EPYC, Intel Xeon).", "relaxation of the sheet on the film with PET-MAD and D3, 16 runs (179 atoms): 256 to 771 s each on 4 vCPUs (AMD EPYC, Intel Xeon).", "r²SCAN+rVV10 relaxation of the stack in our DFT code, 16 runs (179 atoms): 114 to 290 s each on 16 vCPUs (AMD EPYC, Intel Xeon)."]}